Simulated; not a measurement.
{"formula": "Zr3Ni20B6", "space_group": "Fm-3m", "property": "optical response and colour of a metal", "method": {"name": "r²SCAN", "program": "dft", "known_error": "In our tests on 21 metals, its reflectance near 633 nm missed the measured one by 4 percentage points in the median, but by 19 to 28 in copper, TiN and AuAl₂, and in an earlier test by 38 in VN."}, "notes": ["The spectrum is that of independent particles, without local fields or spin–orbit coupling. The free electrons' damping isn't calculated, but taken as 0.1 eV. The transitions between bands are smeared by 0.1 eV, and their lifetimes, which would smooth peaks and dips, are left out.", "A reflectance is a flat surface's at normal incidence, and the colour is that of its mirror reflection in daylight. They and ε are means over polarisations. The film is free-standing and has that mean ε, and the sunlight is AM1.5G. The sphere is far smaller than the wavelength, and a value for a range is a mean over photon energy. The dip is the lowest clear local minimum from 390 to 750 nm, and its place is only rough.", "The lowest plasmon is taken as the first energy at which ε₁ rises through zero with an ε₂ under 2, or under 5 if that zero is sharp. The strongest peak of energy loss can lie far higher. Over 8 eV ε₁ often grazes zero, so the plasmon can be many eV wide, and another zero could have counted. Its energy hasn't been tested against measurement."], "structure": {"cell": {"a": 10.599}, "sites": [["Zr", "4a", 0, 0, 0], ["Zr", "8c", 0.25, 0.25, 0.25], ["Ni", "32f", 0.3863, 0.3863, 0.3863], ["Ni", "48h", 0, 0.1725, 0.1725], ["B", "24e", 0.2669, 0, 0]], "relaxed_in": "r²SCAN", "starting_structure": "a calculated one from the Materials Project"}, "values": {"unscreened_plasma_energy_of_free_electrons_eV": 2.55, "lowest_plasmon_eV": 17.91, "interband_onset_eV": null, "reflectance_percent": {"450 nm": 50, "550 nm": 58, "633 nm": 56, "650 nm": 57}, "permittivity_at_633_nm": {"ε1": 0.31, "ε2": 23}, "dip_in_reflectance": {"wavelength_nm": 410, "reflectance_percent": 48}, "interband_ε2": {"0.5 eV": 45, "0.75 eV": 59, "1 eV": 34, "1.25 eV": 28, "1.5 eV": 31, "2 eV": 23, "3 eV": 15, "5 eV": 7.5}, "colour_CIELAB": {"L*": 79, "a*": -1, "b*": 7, "C*": 7}, "sunlight_absorbed_by_an_opaque_piece_percent": 42, "daylight_through_a_10_nm_film_percent": 21, "absorption_of_a_small_sphere_in_water_um2_per_um3": {"400 to 700 nm": 14, "700 to 1350 nm": 4.4}, "mean_interband_ε2_from_800_to_2500_nm": 40}, "ground_state": {"method": "r²SCAN", "program": "dft", "energy_above_hull_meV_per_atom": 0, "magnetic_order": "none"}, "notes_on_the_results": {"notes": ["The DFT code found the electrons' ground state again for the spectrum, with its own PAW datasets, at the structure that an earlier build had relaxed. The spectrum's ε₁ includes, at each photon energy, the part from the empty bands above those that are summed, and from the atoms' cores where their datasets allow that.", "The mean ε₁ first rises through zero at 0.49 eV, but with an ε₂ of 49 that is too damped to count as a plasmon. The lowest zero that is sharp, or has little loss, is the plasmon at 17.91 eV.", "Up to 8 eV, the mean ε₂ of the transitions between bands has a local peak of 10 at 5.7 eV. It is already over 1 at 0.3 eV, the lowest energy that is looked at, so no onset is given. A clear window, in which it stays under 1 just above the plasmon, is looked for only where the plasmon lies under 5 eV.", "Between 0.5 and 5 eV, a small sphere of it in water absorbs with its most prominent peak at 4.96 eV, where its cross-section for each volume is 63 μm² per μm³ and ε is −0.87 + 7.6i. The sphere's plasmon needs ε₁ near −3.5 and a small ε₂.", "ε₁ only grazes zero at the plasmon of 17.91 eV, so a small change in ε₁ would remove that crossing. At energies just above the plasmon it stays under 0.04, and it turns negative again at 18.15 eV. Its widest positive stretch after that is from 19.44 eV to the spectrum's end, at 24.00 eV."]}, "run_times": {"this_property": ["r²SCAN single point with independent-particle optics (29 atoms, 6×6×6 k-mesh, 216 empty bands, k·p interpolation between the k-points): 42 s on 16 vCPUs (Intel Xeon)."]}}